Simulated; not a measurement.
{"formula": "K2AgGaF6", "space_group": "Fm-3m", "property": "electric field gradients and quadrupole couplings", "method": {"name": "r²SCAN", "program": "dft", "known_error": "In our tests on 74 crystals, 83 quadrupole couplings of various elements lay typically 10% from the measured ones, and within 25% four times in five, though small ones can be far off."}, "notes": ["The gradients are for atoms at rest. Vzz is the tensor's principal value of largest size.", "The remaining notes are on the crystal's structure and ground state.", "r²SCAN puts Cu's and Ag's filled d levels too high, so such a compound's gap is typically 1 to 2 eV too narrow, and can close."], "structure": {"cell": {"a": 8.508}, "sites": [["K", "8c", 0.25, 0.25, 0.25], ["Ag", "4a", 0, 0, 0], ["Ga", "4b", 0.5, 0.5, 0.5], ["F", "24e", 0.278, 0, 0]], "relaxed_in": "r²SCAN", "starting_structure": "a calculated one from the Materials Project"}, "values": {"sites": {"K": {"Vzz_1e21_V_per_m2": 0.0}, "Ag": {"Vzz_1e21_V_per_m2": 0.0}, "Ga": {"Vzz_1e21_V_per_m2": 0.0}, "F": {"Vzz_1e21_V_per_m2": 9.66, "asymmetry": 0.0, "Vzz_axis": "along ⟨100⟩ (towards a neighbouring Ga)"}}}, "ground_state": {"method": "r²SCAN", "program": "dft", "energy_above_hull_meV_per_atom": 12, "magnetic_order": "none"}, "notes_on_the_results": {"notes": ["Among the atoms of F, Vzz lies along 3 different directions.", "By Löwdin's projections, F's p orbital along the axis of Vzz holds 1.81 electrons, and the two across it 1.95 each on average. These counts move charge from anions to cations, so they compare only between sites with like neighbours, and to about 0.03 electron. In our tests an imbalance of under 0.2 electron followed the gradient poorly."]}, "run_times": {"this_property": ["r²SCAN single point with electric field gradients (10 atoms, 6×6×6 k-mesh): 8 s on 4 vCPUs (Intel Xeon).", "r²SCAN single point (10 atoms, 6×6×6 k-mesh): 9 s on 4 vCPUs (Intel Xeon).", "Together these used 68 vCPU-seconds."]}}